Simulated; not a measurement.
{"property": "capture of carriers at a defect's level", "host": "monoclinic HfO₂", "formula": "HfO2", "space_group": "P2_1/c", "defect": "Si on a site of Hf next to an interstitial Li", "symbol": "Si_Hf–Li_i", "level": "(0/-1)", "series": ["Capture at the levels of Si_Hf–Li_i in monoclinic HfO₂", "Capture at the (0/-1) level of Si_Hf in monoclinic HfO₂, alone and with a neighbouring defect", "Capture at the (0/-1) level of Li_i in monoclinic HfO₂, alone and with a neighbouring defect"], "method": "Every value is calculated by DFT, and not measured, in our plane-wave PAW DFT code. Each is under its method's name: the screened hybrid HSE06; DD-r²SCAN, which is r²SCAN with a share of 1/ε∞ = 0.22 of unscreened exact exchange; the middle-range hybrid HISS; or plain r²SCAN, whose gap is too narrow. The cell has 144 sites, on r²SCAN's lattice, with one mean-value k-point and smooth cutoffs centred on 510 eV (HSE06 and HISS) and 540 eV (DD-r²SCAN and r²SCAN). Each charge's start came from a search of many sites, shapes and spins in r²SCAN and HSE06, on an earlier build. HSE06 relaxed those starts. To find two states that a downhill path joins, one charge's structure is then given the other charge and relaxed. Each method relaxed both states at those spins, and followed each along the line through the minima, with closed shells kept unpolarised. Lower electronic states were searched for at both minima's structures, and not at the other points. The points take a looser SCF tolerance than the default, which moved a test's energy by under 0.2 meV. Where the carrier leaves its orbital on the defect, the difference of the two curves is extended as a straight line. Levels have Kumagai and Oba's correction (Phys. Rev. B 89, 195205), and count from that method's own band edges. The ions beyond the cell are added, as a second vibration that a point charge displaces, to the relaxation energies, Huang–Rhys factors, light, barriers and cross-sections. Cross-sections follow Alkauskas, Yan and Van de Walle (Phys. Rev. B 90, 075202), on each method's anharmonic curves. All take HSE06's electron–phonon coupling with the bands within 26 meV of the edge, uncorrected for the cell's charge, and a point charge's Sommerfeld factor at HSE06's harmonic mean mass. That analysis is by our own code. There is no spin–orbit coupling, dispersion term, vibrational entropy or narrowing of the gap by vibrations.", "lab_check": {"result": "This kind missed most of the marks that were set before it was compared with measurements. Only its levels passed. The figures are HSE06's, mostly for Si, Ge and GaN, and no gate oxide or silicon nitride was checked.", "levels": "Passed in HSE06 and DD-r²SCAN, and missed in the other two. 55 of 57 were found, and missed by 0.13 eV on average (10% of the gap), and by up to 0.67. DD-r²SCAN's missed by 0.13, HISS's by 0.18 and r²SCAN's by 0.28. Differences within a host missed by 0.14 eV, which is 90% of their mean size, though those over 0.2 eV had the right sign in 93% of pairs. The only three in oxides (Ga₂O₃ and ZnO) were all about 0.4 eV too shallow (34 to 71% of their depth). HSE06's gaps of GaN and AlN are 8% too narrow, and the other hybrids' 5 to 16% too wide. Oxides' gaps may be further off.", "relaxation_energies": "Missed. 20 were too large by 0.17 eV on average (53% of the measured mean), as an offset and not a factor, and the other hybrids' were larger still. In GaN about 0.07 eV of that comes from how the measured ones are defined. Changes within a host were good to 28%, and those over 0.1 eV had the right sign in 96% of pairs. Ten phonon energies were 37% too low, largely as they leave out the ions beyond the cell.", "light": "Missed. All 16 energies were too low, by 0.45 eV on average (17%; DD-r²SCAN's missed by 12% and HISS's by 11%) and by up to 1.3 in ZnO, though changes over 0.2 eV within a host all had the right sign. Ten widths in GaN were within 11% on average, but their order was unreliable.", "cross_sections": "Missed badly. 30 of 44 got a value. The 16 that release under three times their relaxation energy were off by a median factor of 10, and by up to 10⁵. The other 14 were off by a median factor of about 6,000, and by up to 10¹⁰ or more, nearly all too low, as were all 7 at attractive centres.", "barriers": "Missed. The cross-sections' own had a value for only 11, which missed by 0.02 eV on average, or as much as their size. Of the 16 classical barriers on the curves, 8 were under 0.1 eV, and the rest were 0.12 to 2.3 eV. So a high barrier or a small cross-section here doesn't show that the real capture is slow."}, "known_error": "A random sample, of 69 levels of 25 defects, was repeated in HSE06 in a cell about twice as large, at one k-point. In gaps over 2 eV the levels moved by 0.3% of the gap on average, the relaxation energies by 1.5% of their mean and the barriers by 5% of theirs. In narrower gaps those were 1.3%, 7% and 27%, the last mostly in a few cases. Cross-sections typically moved under twofold, but at worst by over 10⁵ (in Ge). By the later, fuller set of those repeats, about one in nine distances between the minima, and one in seven Huang–Rhys factors, moved by 10% or more. Searching 26 crossings in all coordinates changed their barriers by about 20% of their mean, and lowered 5 by over 0.1 eV. In a small cell, VASP's HSE06 repeated 172 sums of the two relaxation energies to 0.3% of their mean in the wider gaps, and to 0.5% in the narrower. In one more it ended in another electronic state, and was 55% higher. A barrier that rests on an extended curve is rough. Searching 61 defects again, with three times the random moves, found a lower state at 7 of their 183 stable charges (4%).", "definitions": "Q is the mass-weighted distance along the straight line from the higher charge's minimum (x = 0) to the lower's (x = 1). A charge's relaxation energy is its energy at the other's structure above its own minimum. Its phonon energy is from the cell's curvature along Q about that minimum, and its Huang–Rhys factor counts the phonons in its relaxation. A barrier on the curves is the least classical energy at which the two states meet, with the carrier at its band's edge. Tunnelling or a crossing off the line can make a real activation energy far lower, and a repulsive centre's field adds to it. Marcus's is (released − λ)²/4λ, for the mean relaxation energy λ, where the two are within twofold. A capture is inverted if it releases more than the final charge's relaxation energy. Light's energies are vertical ones, between the level and that band's edge. They're given where they lie in the gap and both charges keep the carrier on the defect, and don't show that it glows. A width is at half height, for a Gaussian. It takes one vibration along the line for all those in the cell, and so is narrower than they would give wherever soft and stiff ones both take part. A cross-section is for direct capture by many phonons alone, into one final structure, and is the coefficient over √(3kT/m), with the density-of-states mass. It leaves out capture through excited or hydrogen-like states, other vibrations, Auger capture and light, so a real one can be far larger. The carrier is taken to be in its band, though many oxides trap holes by themselves. A host's atom between the sites, with an empty site beside it, has sometimes just swung aside by about 1 Å, with its bonds whole. A small v is a vacancy.", "notes_with_values_in_HSE06_unless_they_name_another_method": ["In this host HSE06 traps a hole with no defect, about 0.11 eV from its band's edge. So a defect binds one only by as much as its level is deeper than that.", "Some of these results are doubtful; see the notes after them."], "band_gap_eV": {"HSE06": 5.72, "DD-r²SCAN": 6.58, "HISS": 6.58, "r²SCAN": 4.59}, "level_above_valence_band_eV": {"HSE06": 4.42, "DD-r²SCAN": 5.07, "HISS": 5.18, "r²SCAN": 3.76}, "distance_between_the_minima_u½Å": {"HSE06": 1.88, "DD-r²SCAN": 1.91, "HISS": 1.91, "r²SCAN": 1.83}, "longest_move_of_an_atom_Å": {"HSE06": 0.15, "DD-r²SCAN": 0.16, "HISS": 0.16, "r²SCAN": 0.15}, "part_of_each_relaxation_energy_from_ions_beyond_the_cell_eV": 0.28, "states": [{"charge": 0, "net_spin_μB": 1, "structure_in_HSE06": "One Li lies between the sites, with 5 O at 1.89 to 2.21 Å, 1 Si at 2.35 Å and 4 Hf at 2.63 to 2.80 Å. Those two atoms are 2.35 Å apart.", "relaxation_energy_eV": {"HSE06": 1.22, "DD-r²SCAN": 1.28, "HISS": 1.34, "r²SCAN": 1.13}, "phonon_energy_meV": {"HSE06": 47, "DD-r²SCAN": 48, "HISS": 49, "r²SCAN": 46}, "Huang_Rhys_factor": {"HSE06": 23.0, "DD-r²SCAN": 24.0, "HISS": 25.0, "r²SCAN": 22.0}}, {"charge": -1, "net_spin_μB": 0, "structure_in_HSE06": "One Si lies 0.69 Å from a 7-fold site of Hf, with 3 O at 1.71 to 1.77 Å and 1 Li at 2.21 Å. One Li lies between the sites, with 5 O at 1.94 to 2.24 Å, 1 Si at 2.21 Å and 4 Hf at 2.65 to 2.81 Å. Those two atoms are 2.21 Å apart.", "relaxation_energy_eV": {"HSE06": 1.11, "DD-r²SCAN": 1.16, "HISS": 1.25, "r²SCAN": 0.95}, "phonon_energy_meV": {"HSE06": 46, "DD-r²SCAN": 47, "HISS": 48, "r²SCAN": 44}, "Huang_Rhys_factor": {"HSE06": 21.0, "DD-r²SCAN": 22.0, "HISS": 23.0, "r²SCAN": 19.0}}], "electron_capture": {"reaction": "Si_Hf–Li_i(0) + e⁻ → Si_Hf–Li_i(-1)", "centre": "neutral", "energy_released_eV": {"HSE06": 1.3, "DD-r²SCAN": 1.51, "HISS": 1.39, "r²SCAN": 0.83}, "barrier_on_the_curves_eV": {"HSE06": 0.01, "DD-r²SCAN": 0.03, "HISS": 0.01, "r²SCAN": 0.01}, "Marcus's_barrier_eV": {"HSE06": 0.0, "DD-r²SCAN": 0.02, "HISS": 0.0, "r²SCAN": 0.01}, "emitted_light_eV": {"HSE06": 0.18, "DD-r²SCAN": 0.35, "HISS": 0.15}, "absorbed_light_that_frees_the_carrier_eV": {"HSE06": 2.52, "DD-r²SCAN": 2.79, "HISS": 2.73, "r²SCAN": 1.96}, "doubts_on_the_cross_section": "A value over 2.7e-14 cm² passes what s-wave scattering allows at 300 K, so it only shows that the capture is very fast.", "direct_multiphonon_cross_section_at_300_K_cm²": {"HSE06": 4.1e-14, "DD-r²SCAN": 2.5e-14, "HISS": 4.4e-14, "r²SCAN": 4.1e-14}, "its_range_among_the_hybrids_in_decades": 0.2, "in_HSE06": {"coupling_eV_per_u½Å": 0.072, "coupling_taken_at": "Si_Hf–Li_i(-1)", "Sommerfeld_factor_at_300_K": 1.0, "coefficient_at_300_K_cm³_per_s": 3.9e-07, "cross_section_cm²": {"150 K": 5.9e-14, "450 K": 3.3e-14}, "its_activation_energy_near_300_K_eV": -0.01}}, "hole_capture": {"reaction": "Si_Hf–Li_i(-1) + h⁺ → Si_Hf–Li_i(0)", "centre": "attractive", "energy_released_eV": {"HSE06": 4.42, "DD-r²SCAN": 5.07, "HISS": 5.18, "r²SCAN": 3.76}, "barrier_on_the_curves_eV": {"DD-r²SCAN": "over 2.5", "HISS": "over 2.5"}, "Marcus's_barrier_eV": {"HSE06": 2.26, "DD-r²SCAN": "over 2.5", "HISS": "over 2.5", "r²SCAN": 1.77}, "emitted_light_eV": {"HSE06": 3.2, "DD-r²SCAN": 3.79, "HISS": 3.84, "r²SCAN": 2.63}, "its_width_at_0_K_eV": {"HSE06": 0.61, "DD-r²SCAN": 0.63, "HISS": 0.64, "r²SCAN": 0.59}, "absorbed_light_that_frees_the_carrier_eV": {"HSE06": 5.54, "DD-r²SCAN": 6.23, "HISS": 6.43}, "doubts_on_the_cross_section": "In HSE06 the capture releases over three times its relaxation energy, where one vibration gives far too little, and other routes usually take over. An attractive centre often captures much faster through its hydrogen-like states.", "direct_multiphonon_cross_section_at_300_K_cm²": {"HSE06": "under 1e-24", "DD-r²SCAN": "under 1e-24", "HISS": "under 1e-24", "r²SCAN": "under 1e-24"}, "in_HSE06": {"coupling_eV_per_u½Å": 0.0026, "coupling_taken_at": "Si_Hf–Li_i(0)", "Sommerfeld_factor_at_300_K": 15.0}}, "agreement_between_methods": {"the_level_lies": {"in the gap's upper half": "HSE06, DD-r²SCAN, HISS and r²SCAN"}, "the_lower_barrier_on_the_curves_is": {"the electron's": "HSE06, DD-r²SCAN, HISS and r²SCAN"}, "the_electron's_capture_is": {"inverted": "HSE06, DD-r²SCAN and HISS", "not inverted": "r²SCAN"}, "the_hole's_capture_is": {"inverted": "HSE06, DD-r²SCAN, HISS and r²SCAN"}, "range_of_λ_among_the_hybrids_as_percent_of_its_mean": 10}, "atoms_in_HSE06": {"orbital_that_takes_the_carrier": "By Löwdin's projections at x = 0.5 and one k-point, which can make like atoms differ, it has 61% on Si1 (mostly s), and 1% on the half of the atoms that is furthest from the defect.", "bonds_and_near_distances_that_change_most_Å_from_0_to_-1": ["Si1–Li1 2.354 → 2.207", "O3–Si1 1.662 → 1.766", "O6–Li1 2.036 → 2.120", "O1–Si1 1.633 → 1.707", "O2–Si1 1.633 → 1.707", "O1–Hf3 2.188 → 2.116"], "columns": "atom | place at x = 0, in Å from the defect's middle | move to x = 1, in Å | moments at x = 0 and 1, in μB | Bader charges likewise", "nearest_atoms": ["Li1 | 1.14 -0.16 0.25 | -0.07 -0.01 0.00 | 0.06 0.00 | 0.86 0.86", "Si1 | -1.14 0.16 -0.25 | 0.06 -0.04 0.07 | 0.53 0.00 | 2.49 1.82", "O1 | -2.27 -1.02 -0.30 | -0.14 0.07 0.01 | 0.06 0.00 | -1.54 -1.53", "O2 | -1.65 1.41 0.66 | -0.06 0.05 0.01 | 0.06 0.00 | -1.55 -1.53", "O3 | -1.27 0.66 -1.83 | -0.05 0.04 0.00 | 0.05 0.00 | -1.54 -1.51", "O4 | 1.26 1.15 -1.11 | 0.08 0.02 -0.04 | 0.04 0.00 | -1.42 -1.41", "O5 | 0.83 1.07 1.69 | 0.04 0.02 0.03 | 0.03 0.00 | -1.42 -1.41", "O6 | 2.90 -1.05 -0.25 | 0.03 0.00 0.00 | 0.00 0.00 | -1.40 -1.39", "O7 | 0.34 -1.59 1.46 | 0.06 -0.07 0.06 | 0.04 0.00 | -1.39 -1.38", "O8 | 0.79 -1.70 -1.29 | 0.08 -0.06 -0.02 | 0.03 0.00 | -1.38 -1.37", "Hf1 | 1.79 -2.70 0.40 | 0.02 0.00 0.00 | 0.01 0.00 | 2.76 2.75", "Hf2 | 2.22 -0.49 -2.24 | 0.01 0.00 0.00 | 0.01 0.00 | 2.76 2.76", "Hf3 | -3.01 -0.52 -2.30 | 0.02 0.03 0.03 | 0.01 0.00 | 2.75 2.75"]}, "curves_in_HSE06": {"columns": "x | Q in u½Å | the cell's energy in eV above its own minimum, of Si_Hf–Li_i(0) | of Si_Hf–Li_i(-1). Brackets mark a point that the curve leaves out, as one charge's electrons are changing their state there or before it, and a dash one that wasn't obtained.", "points": ["-1.69 | -3.19 | 2.557 | (4.193)", "-1.22 | -2.30 | 1.388 | (3.194)", "-0.79 | -1.50 | 0.596 | (2.299)", "-0.38 | -0.72 | 0.140 | 1.487", "0.00 | 0.00 | 0.000 | 0.829", "0.25 | 0.47 | 0.059 | 0.482", "0.50 | 0.94 | 0.237 | 0.220", "0.75 | 1.41 | 0.532 | 0.056", "1.00 | 1.88 | 0.941 | 0.000", "1.40 | 2.63 | 1.819 | 0.145", "1.81 | 3.40 | 2.997 | 0.602", "2.23 | 4.20 | 4.477 | 1.398", "2.68 | 5.04 | 6.297 | 2.595"]}, "host_crystal": {"primitive_cell_Å": ["5.1136 0.0000 -0.0068", "0.0000 5.1816 0.0000", "-0.8647 0.0000 5.2237"], "supercell_matrix": [[-1, 2, -1], [1, 2, 1], [2, -1, -1]], "nearest_image_Å": 12.4, "means_over_directions_in_r²SCAN": {"optical_permittivity": 4.55, "static_permittivity": 17.6, "mean_longitudinal_optical_phonon_meV": 83}, "masses_of_one_band_and_valley_in_HSE06": {"electron": {"density_of_states": 1.6, "harmonic_mean": 1.3}, "hole": {"density_of_states": 3.1, "harmonic_mean": 2.7}}}, "notes_on_the_results": {"notes_with_values_in_HSE06_unless_they_name_another_method": ["Si_Hf–Li_i(0) is never the lowest charge (a negative U), by at least 0.15 eV: +1 and -1 are equal at 4.57 eV from the valence band's edge."]}, "run_times": ["HSE06 relaxation and search for lower electronic states in our DFT code, 3 runs (145 atoms): 34 to 38 s each on one H100.", "HSE06 in our DFT code: both charges' relaxations, the points of both curves, and the searches for lower electronic states (145 atoms): 218 s on one H100.", "HSE06 relaxation of the perfect supercell, and band edges in the primitive cell, in our DFT code (144 atoms): 19 s on one H200.", "HSE06 electron–phonon couplings with the band edges in our DFT code (145 atoms): 161 s on one H100.", "DD-r²SCAN in our DFT code: both charges' relaxations, the points of both curves, and the searches for lower electronic states (145 atoms): 325 s on one H100.", "DD-r²SCAN relaxation of the perfect supercell, and band edges in the primitive cell, in our DFT code (144 atoms): 17 s on one H200.", "HISS in our DFT code: both charges' relaxations, the points of both curves, and the searches for lower electronic states (145 atoms): 363 s on one H100.", "HISS relaxation of the perfect supercell, and band edges in the primitive cell, in our DFT code (144 atoms): 49 s on one H200.", "r²SCAN in our DFT code: both charges' relaxations, the points of both curves, and the searches for lower electronic states (145 atoms): 1,778 s on 32 vCPUs (Intel Xeon Platinum 8488C).", "r²SCAN relaxation of the perfect supercell, and band edges in the primitive cell, in our DFT code (144 atoms): 20 s on 32 vCPUs (AMD EPYC)."]}